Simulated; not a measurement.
{"subject": "SnO₂ with Sb on 2.08% of the Sn sites (5.7×10²⁰ cm⁻³)", "series": ["Dopants on 2.08% of the Sn sites of SnO₂ (5.7×10²⁰ cm⁻³)", "Sb on Sn in SnO₂"], "host": {"name": "SnO₂", "space_group": "P4_2/mnm", "conventional_vectors_ang": {"a": [4.759, 0.0, 0.0], "b": [0.0, 4.759, 0.0], "c": [0.0, 0.0, 3.201]}, "about": "Its lattice was relaxed beforehand in our DFT code, with r²SCAN.", "conduction_edge_at": "Γ", "valence_edge_at": "Γ"}, "cell": {"about": "One neutral dopant in a periodic cell with the undoped lattice, so the dopants form an ordered array, all of them substitutional, with no pairs, clusters or compensating defects. It doesn't show whether so much can be dissolved, or how much of it would be active in a real sample. In particular, one neutral dopant can't form a negative DX centre by taking another's electron.", "formula": "Sn47O96Sb", "nearest_dopants_apart_ang": 13.5, "vectors_ang": [[-9.519, 9.519, 0.0], [-9.519, -9.519, 0.0], [9.519, 0.0, 9.603]]}, "structure": {"method": "r²SCAN in VASP 6.6.1 (our patched build), on a k-mesh of 3×3×3, through Γ, with our own optimiser. PBEsol first relaxed 6 starts with no symmetry in a cell of 72 atoms: the dopant on its site, with its neighbours moved out or in, with a bond broken in either of two ways, and shaken. r²SCAN then relaxed the lowest few there, each with the symmetry that it nearly had, and the best once more with no symmetry and a bond stretched. The lowest, and up to three others that might be lower at this concentration, were then relaxed in this cell. A form with less symmetry is taken only if it's lower by about 0.03 eV. In r²SCAN, a dopant whose valence differs from the replaced atom's began with a moment, and unless one is given lost it, or was lower without it. A hybrid's own relaxation, which wasn't run, might trap a carrier that this leaves free.", "site": "Sn site, beside 6 O", "point_group": "mmm", "keeps_the_site's_symmetry": true, "dopant's_move_ang": 0.0, "bonds_ang": ["O 2.000", "O 2.000", "O 2.005", "O 2.005", "O 2.005", "O 2.005"], "the_replaced_atom's_bonds_ang": ["O 2.058", "O 2.058", "O 2.067", "O 2.067", "O 2.067", "O 2.067"], "atoms_near_the_dopant_ang": ["Sb 0.000 0.000 0.000", "O 1.415 1.414 0.000", "O -1.414 -1.414 0.000", "O -0.905 0.906 -1.543", "O -0.905 0.905 1.543", "O 0.906 -0.905 -1.543", "O 0.905 -0.905 1.543", "Sn 0.000 0.000 3.216", "Sn 0.000 0.000 -3.216", "O -3.299 1.450 0.000", "O -1.450 3.299 0.000", "O 1.450 -3.299 0.000", "O 3.299 -1.450 0.000", "Sn 2.384 2.384 1.611", "Sn -2.384 -2.384 1.611", "Sn -2.384 -2.384 -1.611", "Sn 2.384 2.384 -1.611", "Sn -2.392 2.392 1.595", "Sn 2.391 -2.391 1.595", "Sn -2.391 2.391 -1.595", "Sn 2.391 -2.391 -1.595", "O 1.448 1.448 3.196", "O -1.448 -1.448 3.196", "O -1.448 -1.448 -3.196", "O 1.448 1.448 -3.196"]}, "lattice_strain": {"method": "r²SCAN in VASP 6.6.1 (our patched build): the doped cell's stress, less the undoped cell's and corrected for the plane waves' cutoff and the forces left on its atoms, over the host's stiffness. This is the strain that would free the cell, to first order, averaged over the dopant's orientations. It includes the free carriers' own effect. The bands below are at the undoped lattice, and the gap's further change is the undoped host's under this strain, in r²SCAN.", "known_error": "Against measured lattices, for 17 dopants in Si, Ge, diamond, GaAs, GaSb and two oxides, the median error in the strain over the dopants' density was 0.25 Å³, or 9%, with every sign right, which passed our check. In those oxides, Nb's in SrTiO₃ was 1% too large, and Sn's in In₂O₃ 37% too small. It has no layered host.", "mean_linear_strain_percent": 0.095, "by_axis_percent": {"across c": 0.08, "along c": 0.124}, "linear_strain_over_the_dopants'_density_ang3": 1.65, "gap's_further_change_eV": -0.034}, "bands": {"method": "Each method is a self-consistent run in VASP 6.6.1 (our patched build) on the structure above, with a Gaussian smearing of 0.08 eV and no spin–orbit coupling. Our own script unfolds its orbitals by projecting them on the host's Bloch states. A doped cell's band edge is where most of the weight of the host's edge state has gone, so the dopant's own states may lie in the gap beyond it. Where the dopant splits degenerate states, an edge or valley is the mean of those that fold onto one k-point of the cell. Changes are from the same cell with no dopant, and an edge's own shift is against the mean potential at the cores of the host's atoms beyond the dopant's neighbours. A share on an atom is that of the weight within all the atoms' spheres. Carriers count as free where over half of their orbital (or 35%, if that gives a whole number of them) lies on the host's few states nearest the edge, or nearly all on its nearest dozen, and the edge itself holds some. Two filled orbitals that share one such state evenly count as one. The plane waves reach 430 eV, with the PAW files O_GW, Sb_GW and Sn_d. The undoped host's Fermi surface for that many carriers comes from fine k-meshes of its primitive cell, in the same method, at 0 K, and gives the rigid bands' values. The unfolded band's shift and slope at one pair of k-points then give the values with the dopant, and those with the same carriers in a uniform background in its place. Those points lie away from the array's Bragg planes, on HSE06's surface for the nearest of 0.5, 1, 2 or 3 carriers in the cell. An ordered array also slows an orbital just by mixing in the host's states that it folds nearby, as a random alloy wouldn't. So the slope is divided by that which the same mixture of up to 14 of the nearest would have in the rigid bands. The Fermi level and the edges keep the array's repulsion between those states, except among nearly level ones, whose mean is taken. The optical mass is ne²/ε₀ωp², with ωp unscreened, so a measured plasma edge lies lower by about √ε∞. It has no enhancement by phonons. None of these functionals has the carriers' dynamical screening, which narrows a real doped crystal's gap, and only the hybrid has part of their exchange. The absorption edge is the lowest vertical transition that the carriers don't block, whether or not it's allowed, with no excitons or band tails. The band that holds no carriers is taken to shift as its edge does. The array folds host states near the conduction edge onto each other, and the dopant's self-consistent potential mixes them. The scattering potential is the root-mean-square matrix element between those that first become nearly level, about 1.07 eV from the edge and 0.57 Å⁻¹ apart, times the cell's volume. Where a second band is nearly level at the same wavevector, the mean includes the element with it too, which may be zero by symmetry. In the Born approximation the rate of scattering between them goes as its square. It isn't a mobility, and says nothing of scattering between other states. It's left out where the dopant mixes them strongly with further levels.", "known_error": "The masses missed our check against measured plasma energies: for 10 pairs of host and dopant, HSE06's median error was 32%, and the meta-GGAs' 19 to 34%. In HSE06, Mo in In₂O₃ got no mass, and counts as a miss. P in Ge was within 1%, Sn in In₂O₃ about 10% too light, C in GaAs 45% too heavy, and Nb in SrTiO₃ 65% too light. Two labs' masses for Al in ZnO themselves differ by a factor of 1.8. The rise of the absorption edge, or of the Fermi level over the valence edge, missed our check: for 10 donors in oxides and GaN, HSE06's was always above the measured one, by a median of 0.24 eV, or 82%, and the meta-GGAs' by 0.23 to 0.29 eV. It had the right order in 39 of the 41 pairs of one lab's samples that differ by over 0.05 eV. The gap's narrowing by carriers missed our check: for Si in β-Ga₂O₃ and Zn in GaAs, HSE06 gave only about 12% of that inferred from measurements, and the meta-GGAs about 5%. In our tests on F in ZnO and Al in Si, a cutoff of 620 eV with finer grids moved the meta-GGAs' change of gap, Fermi level and mass by at most 1%. For Al in 54 atoms of Si, a finer k-mesh moved HSE06's by 3%, 1% and under 1%. The array's shape matters. For 147 dopants in two shapes of cell, scaled to one concentration, r²SCAN's change of gap differed by a median of 0.012 eV (28% of it), and for one in ten by over 0.04 eV, or more than its own size. Between two shapes of cell, for 120 donors and acceptors in r²SCAN, the dopant's effect on the Fermi level differed by a median of 0.006 eV (2% of its depth), and for one in ten by over 0.04 eV (9%). Its effect on the mass differed by under 4% of the mass for nine in ten.", "r²SCAN, a meta-GGA": {"k_mesh": "3×3×3, through Γ", "spin": "It was run without spin.", "outcome": "Each dopant gives 1 free electron to the host's conduction band, or 5.7×10²⁰ cm⁻³.", "undoped_gap_eV": 1.787, "gap_change_eV": -0.077, "conduction_edge": {"shift_eV": -0.098, "weight_kept_percent": 98, "on_the_dopant_percent": 3.0}, "valence_edge": {"shift_eV": -0.021, "weight_kept_percent": 98, "on_the_dopant_percent": 0.0}, "free_electrons": {"with_the_dopant": {"fermi_level_above_the_conduction_edge_eV": 0.89, "fermi_level_above_the_valence_edge_eV": 2.6, "absorption_edge's_rise_eV": 0.939, "optical_mass_in_electron_masses": 0.345, "unscreened_plasma_energy_eV": 1.52}, "undoped_in_a_uniform_background": {"gap_change_eV": -0.003, "fermi_level_above_the_conduction_edge_eV": 0.9, "absorption_edge's_rise_eV": 1.024, "optical_mass_in_electron_masses": 0.343, "unscreened_plasma_energy_eV": 1.52}, "undoped_with_rigid_bands": {"fermi_level_above_the_conduction_edge_eV": 0.899, "absorption_edge's_rise_eV": 1.025, "optical_mass_in_electron_masses": 0.344, "optical_mass_by_axis": {"across c": 0.369, "along c": 0.303}, "unscreened_plasma_energy_eV": 1.52, "states_at_the_fermi_level_per_eV_cm3": 1.2e+21}, "rigid_bands'_change_with_spin_orbit_coupling": {"fermi_level's_depth_eV": -0.001, "optical_mass_percent": 0}}, "band_at_the_fermi_surface": {"slope_over_the_undoped_band's": 1.0, "with_only_the_seven_nearest_put_down_to_the_array": 0.99, "with_the_array's_own_slowing": 0.97, "weight_kept_percent": 96, "on_the_dopant_percent": 4.1, "mostly_in_its_shell": "s", "on_the_replaced_atom_when_undoped_percent": 1.1}, "scattering_potential_for_electrons_eV_ang3": 110.0}, "TASK, a meta-GGA made for band gaps": {"k_mesh": "3×3×3, through Γ", "spin": "It was run without spin.", "outcome": "Each dopant gives 1 free electron to the host's conduction band, or 5.7×10²⁰ cm⁻³.", "undoped_gap_eV": 2.654, "gap_change_eV": -0.099, "conduction_edge": {"shift_eV": -0.12, "weight_kept_percent": 98, "on_the_dopant_percent": 3.7}, "valence_edge": {"shift_eV": -0.022, "weight_kept_percent": 98, "on_the_dopant_percent": 0.0}, "free_electrons": {"with_the_dopant": {"fermi_level_above_the_conduction_edge_eV": 0.809, "fermi_level_above_the_valence_edge_eV": 3.364, "absorption_edge's_rise_eV": 0.838, "optical_mass_in_electron_masses": 0.361, "unscreened_plasma_energy_eV": 1.48}, "undoped_in_a_uniform_background": {"gap_change_eV": -0.01, "fermi_level_above_the_conduction_edge_eV": 0.829, "absorption_edge's_rise_eV": 0.948, "optical_mass_in_electron_masses": 0.357, "unscreened_plasma_energy_eV": 1.49}, "undoped_with_rigid_bands": {"fermi_level_above_the_conduction_edge_eV": 0.827, "absorption_edge's_rise_eV": 0.955, "optical_mass_in_electron_masses": 0.358, "optical_mass_by_axis": {"across c": 0.383, "along c": 0.316}, "unscreened_plasma_energy_eV": 1.49, "states_at_the_fermi_level_per_eV_cm3": 1.2e+21}}, "band_at_the_fermi_surface": {"slope_over_the_undoped_band's": 0.99, "with_only_the_seven_nearest_put_down_to_the_array": 0.99, "with_the_array's_own_slowing": 0.95, "weight_kept_percent": 93, "on_the_dopant_percent": 5.8, "mostly_in_its_shell": "s", "on_the_replaced_atom_when_undoped_percent": 1.2}, "scattering_potential_for_electrons_eV_ang3": 150.0}, "LAK, a meta-GGA made for gaps and bonding": {"k_mesh": "3×3×3, through Γ", "spin": "It was run without spin.", "outcome": "Each dopant gives 1 free electron to the host's conduction band, or 5.7×10²⁰ cm⁻³.", "undoped_gap_eV": 2.185, "gap_change_eV": -0.08, "conduction_edge": {"shift_eV": -0.101, "weight_kept_percent": 98, "on_the_dopant_percent": 3.2}, "valence_edge": {"shift_eV": -0.021, "weight_kept_percent": 98, "on_the_dopant_percent": 0.0}, "free_electrons": {"with_the_dopant": {"fermi_level_above_the_conduction_edge_eV": 0.85, "fermi_level_above_the_valence_edge_eV": 2.955, "absorption_edge's_rise_eV": 0.897, "optical_mass_in_electron_masses": 0.352, "unscreened_plasma_energy_eV": 1.5}, "undoped_in_a_uniform_background": {"gap_change_eV": -0.001, "fermi_level_above_the_conduction_edge_eV": 0.862, "absorption_edge's_rise_eV": 0.989, "optical_mass_in_electron_masses": 0.35, "unscreened_plasma_energy_eV": 1.5}, "undoped_with_rigid_bands": {"fermi_level_above_the_conduction_edge_eV": 0.861, "absorption_edge's_rise_eV": 0.988, "optical_mass_in_electron_masses": 0.35, "optical_mass_by_axis": {"across c": 0.376, "along c": 0.308}, "unscreened_plasma_energy_eV": 1.5, "states_at_the_fermi_level_per_eV_cm3": 1.2e+21}}, "band_at_the_fermi_surface": {"slope_over_the_undoped_band's": 1.0, "with_only_the_seven_nearest_put_down_to_the_array": 0.99, "with_the_array's_own_slowing": 0.97, "weight_kept_percent": 95, "on_the_dopant_percent": 4.5, "mostly_in_its_shell": "s", "on_the_replaced_atom_when_undoped_percent": 1.2}, "scattering_potential_for_electrons_eV_ang3": 120.0}, "no_result": {"HSE06": "It wasn't run in this cell."}, "agreement": "The methods agree on the number of free carriers. At the undoped lattice the gap narrows in r²SCAN, TASK and LAK. Against the rigid bands', the optical mass changes by no more than 8% in r²SCAN, TASK and LAK."}, "run_times": ["PBEsol relaxation of a doped cell in VASP, 6 runs (72 atoms): 253 to 942 s each on 8 vCPUs (AMD EPYC, Intel Xeon).", "r²SCAN relaxation of a doped cell in VASP, 5 runs (72 to 144 atoms): 895 to 5,438 s each on 32 vCPUs (AMD EPYC, Intel Xeon).", "r²SCAN bands of the doped cell in VASP (144 atoms): 2,503 s on 32 vCPUs (AMD EPYC).", "r²SCAN bands of the undoped cell in VASP (144 atoms): 1,412 s on 32 vCPUs (AMD EPYC).", "r²SCAN bands of the undoped cell with carriers in a uniform background in VASP (144 atoms): 1,826 s on 32 vCPUs (AMD EPYC).", "TASK bands of the doped cell in VASP (144 atoms): 3,588 s on 32 vCPUs (AMD EPYC).", "TASK bands of the undoped cell in VASP (144 atoms): 2,735 s on 32 vCPUs (Intel Xeon).", "TASK bands of the undoped cell with carriers in a uniform background in VASP (144 atoms): 1,745 s on 32 vCPUs (AMD EPYC).", "LAK bands of the doped cell in VASP (144 atoms): 2,030 s on 32 vCPUs (Intel Xeon).", "LAK bands of the undoped cell in VASP (144 atoms): 1,776 s on 32 vCPUs (Intel Xeon).", "LAK bands of the undoped cell with carriers in a uniform background in VASP (144 atoms): 1,556 s on 32 vCPUs (AMD EPYC).", "r²SCAN stress of the doped cell in VASP (144 atoms): 4,674 s on 32 vCPUs (AMD EPYC).", "r²SCAN stress of the undoped cell in VASP (144 atoms): 2,495 s on 32 vCPUs (Intel Xeon)."]}